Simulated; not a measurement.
{"formula": "Mg14NbBi", "space_group": "P-6m2", "property": "orbital make-up of the electronic states", "method": {"name": "r²SCAN, with Löwdin's projections of the states", "program": "our DFT code", "known_error": "In our tests on 61 crystals, our DFT code and VASP agreed within 0.05 eV on a centre and 1 point on a share nine times in ten, but another choice of orbitals often changes a share by 10 to 60% of itself, and typically moves a centre by 0.1 eV, or by 0.3 for an early metal's d and 0.7 for a metal's p."}, "notes": ["Our DFT code projects the states on free atoms' orbitals, made orthogonal by Löwdin's method, and our own script averages over energy, so counts and shares are approximate.", "A shell's centre is the mean energy of the middle 80% of its filled states, over all its element's atoms, and its marks are the means around their 10% and 90% points. Its count includes its share of the bonds, so a formally empty shell has one too.", "Energies are from the Fermi level, and states are counted down to −17 eV. A shell may have gaps between its marks, so its centre is a mean and needn't be a level. Weight in a distant band can pull a mark far out, and the centre too.", "Densities of states are of both spins, and are converged to about 5%, except beside narrow peaks and in dips. Those at the Fermi level are averaged over about 0.1 eV, so beside a steep edge they take in its tail.", "These states are calculated without spin–orbit coupling, which would split Bi 6p.", "The remaining notes are on the crystal's structure and ground state.", "r²SCAN can give a metal moments that are too large, or that the real one lacks, and can choose the wrong order."], "caution": "Some of these results are doubtful; see the notes after them.", "structure": {"cell": {"a": 6.346, "c": 10.245}, "sites": [["Mg", "2g", 0, 0, 0.2481], ["Mg", "3j", 0.8325, 0.1675, 0], ["Mg", "3k", 0.8337, 0.1663, 0.5], ["Mg", "6n", 0.4968, 0.5032, 0.2419], ["Nb", "1c", "1/3", "2/3", 0], ["Bi", "1d", "1/3", "2/3", 0.5]], "relaxed_in": "r²SCAN", "starting_structure": "a calculated one from the Alexandria database"}, "values": {"filled_shells": {"Nb 4d": {"electrons_per_atom": 5.3, "centre_eV": -1.2, "lower_mark_eV": -2.8, "upper_mark_eV": -0.4}, "Bi 6s": {"electrons_per_atom": 1.9, "centre_eV": -11.53, "lower_mark_eV": -11.8, "upper_mark_eV": -6.5}, "Bi 6p": {"electrons_per_atom": 4.7, "centre_eV": -3.38, "lower_mark_eV": -5.6, "upper_mark_eV": -1.0}}, "states_at_the_fermi_level_per_eV_per_atom": 0.5, "mean_states_per_eV_per_atom_in_ranges_from_the_fermi_level": {"−1.5 to 0 eV": 0.49, "−0.3 to 0 eV": 0.41, "0 to 0.3 eV": 0.48, "0 to 1.5 eV": 0.44}, "shares_at_the_fermi_level_percent": {"Nb 4d": 19, "Bi 6p": 5, "the rest": 76}, "states_at_the_fermi_level_per_eV_per_atom_of_its_element": {"Nb 4d": 1.49, "Bi 6s": 0.016, "Bi 6p": 0.4}}, "ground_state": {"method": "r²SCAN", "program": "our DFT code", "energy_above_hull_meV_per_atom": 94, "magnetic_order": "antiferromagnetic"}, "notes_on_the_results": {"notes": ["Within 1.5 eV of the Fermi level the density of states, per eV and atom and averaged over about 0.1 eV, is highest (0.61) at −1.05 eV. Within 1.5 eV of the Fermi level it is lowest (0.34) at −0.35 eV.", "The rest of the states lies in shells that aren't named, such as most elements' outer s, or in no orbital, as between the atoms. At the Fermi level it is so large that the named shells are a poor description. Most metals' empty p shells aren't projected on, so their neighbours' counts and shares take in part of that weight.", "The remaining notes are on the crystal's structure and ground state.", "Learned potentials relaxed some other structures of this formula and put them higher, and DFT didn't calculate them, so one may still be lower.", "A non-collinear magnetic order, of which none was calculated, is likely to be lower.", "In its magnetic order, a distortion shifts atoms by up to 0.02 Å, which is averaged out in the structure that is given."]}, "run_times": {"this_property": ["Our DFT code, r²SCAN single point with density of states (32 atoms, 6×6×6 k-mesh, 11×11×11 k-mesh for the density of states, spin-polarised): 34 min on 16 vCPUs (Intel Xeon)."]}}